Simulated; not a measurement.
{"molecule": "SiMe(NH2)", "what": "How amido(methyl)silicon ionises, takes up an electron and breaks into ions, in the gas", "formula": "CH5NSi", "ligands": {"Me": "methyl", "NH2": "amido"}, "about": "Each species is calculated as one molecule in vacuum, in its lowest form found. Molecules are chosen to fill series, and some have never been made.", "series": ["The ions of MMe(NH2), in the gas", "The ions of Si(NH2)X, in the gas", "The ions of SiMeX, in the gas", "The ions of SiMeₙ(NH2), in the gas", "The ions of SiMe₂₋ₙ(NH2)ₙ, in the gas", "The ions of SiMe(NH2)ₙ, in the gas", "Ions by the loss of Me from MMe(NH2), in the gas", "Ions by the loss of X from Si(NH2)X, in the gas", "Ions by the loss of Me from SiMeX, in the gas", "Ions by the loss of Me from SiMeₙ(NH2), in the gas", "Ions by the loss of Me from SiMe(NH2)ₙ, in the gas", "Ions by the loss of NH2 from MMe(NH2), in the gas", "Ions by the loss of NH2 from Si(NH2)X, in the gas", "Ions by the loss of X from SiMeX, in the gas", "Ions by the loss of NH2 from SiMeₙ(NH2), in the gas", "Ions by the loss of NH2 from SiMe(NH2)ₙ, in the gas"], "method": {"program": "PySCF 2.15.1, with density fitting. Our own code converges most of its orbitals, by direct minimisation, moves the atoms, and does some of its sums in a faster order.", "structures": "Relaxed in ωB97X-D3(BJ) and def2-TZVP (def2-SVP on C and H past 12 atoms), with core potentials beyond Kr, and with diffuse s and p functions for an anion. Differences of its forces gave the harmonic vibrations. Hirshfeld's charges and spins rest on spherical, spin-restricted Hartree–Fock atoms in their ground configurations, with fractional fillings.", "search": "A neutral's shapes, conformers and spins were searched with the learned potential OrbMol-v2, and then with DFT. Each ion was relaxed in its likely spins, first in def2-SVP, from the neutral's structure, from forms that the potential proposed and, with up to 8 atoms, from stretched and bent ones. It's the lowest form that any start reached, even if its bonds changed. Other isomers weren't searched for, and may lie lower.", "energies": "Differences of single points on those structures, with all electrons and scalar relativity (X2C), in x2c-TZVPPall with diffuse s, p and d functions (on H, x2c-TZVPall with a diffuse s). Each electronic state is the lowest found in ωB97X-D3(BJ), and the other methods start from it. Open shells are unrestricted, and so is a singlet where that was found to lower it. The main method is ωB97M-V, whose VV10 term is added after convergence, and B2GP-PLYP is a double hybrid. Each species has the spin that is lowest in ωB97M-V, unless all three other functionals put another lower. PBE0, and r²SCAN more so, tend to spread a hole or an extra electron too widely, which makes such ions too stable. An anion counts only if it holds its electron, in ωB97M-V and at its own structure, since the energy of one that doesn't depends on the basis.", "CCSD(T)": "On BHandHLYP's determinant of the same state, in x2c-QZVPPall with diffuse s to f functions (on H, x2c-TZVPPall with diffuse s and p). The empty orbitals are cut to the natural ones with fillings over about 10⁻⁴, and MP2 adds the rest. The valence is correlated, with the outer core of groups 1 to 12 and the filled d shell of groups 13 and 14. It isn't extrapolated to a complete basis.", "shared_terms": "Every method's value includes the same spin–orbit shift, from two-component X2C with Boettger's screening, in a split-valence basis, with 30% exact and 70% non-collinear Slater exchange, whose spin part is scaled where a transition metal's spin would otherwise change. In tests that scaling itself lowered a state by up to 0.14 eV (2% of an ionisation energy), and which states had it isn't recorded. The shift can also miss much of a degenerate level's lowering, which matters most in small radicals of heavy metals. Adiabatic values and thresholds are for 0 K, with the same unscaled zero-point energies. Vertical ones have none. An affinity is positive where the anion lies below the neutral.", "neutrals_whose_search_was_refined_in_PBE0-D3(BJ)_in_dft": ["CH3", "SiMe", "NH2"]}, "checks_against_measurements": ["On 58 measured vertical ionisation energies of main-group molecules (all closed-shell, and mostly halides, hydrides and organics), ωB97M-V is off by a mean of 0.14 eV (1.3%), which passes the limit of 3% that was set beforehand, as do its trends. It had no case like this one, so this counts as unchecked.", "On 34 measured adiabatic ionisation energies of main-group molecules (mostly small hydrides, halides and alkyls, and none of Ga, In, Sn or Zn), ωB97M-V is off by a mean of 0.16 eV (1.6%), which passes the limit of 3% that was set beforehand, as do its trends. It had no case like this one, so this counts as unchecked.", "On 16 measured thresholds of dissociative ionisation (of halomethanes, three hydrides and three carbonyls), ωB97M-V is off by a mean of 0.25 eV (2.1%), which passes the limit of 3% that was set beforehand, as do its trends. It had no case like this one, so this counts as unchecked.", "Vertical affinities and the other thresholds have no check of their own."], "check_of_the_search": "120 of these molecules, of up to 25 atoms, were drawn at random and calculated again from other starts, with twice the search. Of 63 main-group ones, 59 kept their ionisation energies and adiabatic affinity within 0.05 eV (about 0.5% of an ionisation energy), and in 1 a value changed by over 0.2 eV or only one search found the ion. Of 57 with a transition metal, 54 kept their ionisation energies and adiabatic affinity within 0.05 eV (about 0.5% of an ionisation energy), and in none a value changed by over 0.2 eV or only one search found the ion.", "check_in_a_second_code": "Psi4 1.11 repeated ωB97M-V's single points for 56 small molecules drawn at random, from its own first guess and with no search for the electronic state. Of 99 adiabatic ionisation energies and affinities, 88 agree within 0.02 eV (about 0.2% of an ionisation energy, or 1% of an affinity), and 9 differ by over 0.1 eV. In 8 of those Psi4's total energies are the higher, as they would be if it stopped in a higher state. The median difference is 0.3 meV. ", "doubts": ["Some of these results are doubtful; see the notes after them."], "ionisation": {"vertical_ionisation_energy": {"eV": {"ωB97M-V": 8.35, "PBE0-D3(BJ)": 8.2, "r²SCAN-D4": 8.1, "B2GP-PLYP-D3(BJ)": 8.26, "CCSD(T)": 8.41}, "agreement": "They agree on its sign, and span 0.31 eV (4% of ωB97M-V's).", "of_which_eV": {"spin–orbit": 0.0}}, "adiabatic_ionisation_energy": {"eV": {"ωB97M-V": 7.93, "PBE0-D3(BJ)": 7.75, "r²SCAN-D4": 7.65, "B2GP-PLYP-D3(BJ)": 7.81, "CCSD(T)": 7.97}, "agreement": "They agree on its sign, and span 0.32 eV (4% of ωB97M-V's).", "of_which_eV": {"zero-point": 0.0, "spin–orbit": 0.0}}, "the_ion's_relaxation_from_the_neutral's_structure_in_ωB97M-V_eV": -0.42, "the_orbital_that_is_emptied_in_ωB97M-V": {"percent_on": {"Si 3p": 45, "Si 3s": 29, "C 2p": 13, "H 1s": 6}, "rms_radius_Å": 1.7, "without_that_electron_it_is_a": "doublet"}}, "attachment": {"notes": ["At the neutral's structure, SiMe(NH2)⁻ isn't bound in these calculations, so no vertical affinity is given.", "The lowest form found of SiMe(NH2)⁻ doesn't hold its electron in ωB97M-V."]}, "breaking": {"a_threshold_is": "The least energy that an electron has to bring, for two parts at rest in their lowest forms. An ion can appear later than that, since no barrier or rate of breaking is calculated, and attachment happens only at the molecule's resonances, which aren't calculated either. A negative threshold means that the step gives out energy. To break a bond into neutrals or an ion pair, an electron usually has to excite the molecule first, which can take several eV more than the energy given. Only the breaks that are listed were calculated, and another, such as one within a ligand or the loss of H2 or HX, may need less.", "breaks": [{"parts": [{"species": "Si(NH2)", "name": "amidosilicon", "spins": {"Si(NH2)": "doublet", "Si(NH2)⁺": "singlet", "Si(NH2)⁻": "triplet"}, "in_ωB97M-V_eV": {"adiabatic ionisation energy": 6.63, "adiabatic electron affinity": -0.07}}, {"species": "CH3", "name": "methyl radical", "spins": {"CH3": "doublet", "CH3⁺": "singlet", "CH3⁻": "singlet"}, "in_ωB97M-V_eV": {"adiabatic ionisation energy": 9.74, "adiabatic electron affinity": 0.05}}], "thresholds": [{"bond dissociation energy at 0 K": "SiMe(NH2) → Si(NH2) + CH3", "eV": {"ωB97M-V": 3.18, "PBE0-D3(BJ)": 3.01, "r²SCAN-D4": 2.85, "B2GP-PLYP-D3(BJ)": 3.02, "CCSD(T)": 3.09}, "agreement": "They agree on its sign, and span 0.33 eV (10% of ωB97M-V's).", "of_which_eV": {"zero-point": -0.21, "spin–orbit": 0.0}}, {"dissociative ionisation": "e⁻ + SiMe(NH2) → Si(NH2)⁺ + CH3 + 2 e⁻", "eV": {"ωB97M-V": 9.81, "PBE0-D3(BJ)": 9.98, "r²SCAN-D4": 9.88, "B2GP-PLYP-D3(BJ)": 9.81, "CCSD(T)": 9.92}, "agreement": "They agree on its sign, and span 0.17 eV (2% of ωB97M-V's).", "of_which_eV": {"zero-point": -0.22, "spin–orbit": 0.0}, "dissociation_energy_of_SiMe(NH2)⁺_into_these_in_ωB97M-V_eV": 1.87}, {"dissociative ionisation": "e⁻ + SiMe(NH2) → Si(NH2) + CH3⁺ + 2 e⁻", "eV": {"ωB97M-V": 12.91, "PBE0-D3(BJ)": 13.0, "r²SCAN-D4": 13.01, "B2GP-PLYP-D3(BJ)": 12.8, "CCSD(T)": 12.9}, "agreement": "They agree on its sign, and span 0.21 eV (2% of ωB97M-V's).", "of_which_eV": {"zero-point": -0.17, "spin–orbit": 0.0}, "dissociation_energy_of_SiMe(NH2)⁺_into_these_in_ωB97M-V_eV": 4.98}, {"dissociative attachment": "e⁻ + SiMe(NH2) → Si(NH2)⁻ + CH3", "eV": {"ωB97M-V": 3.25, "PBE0-D3(BJ)": 2.91, "r²SCAN-D4": 2.69, "B2GP-PLYP-D3(BJ)": 3.07, "CCSD(T)": 3.06}, "agreement": "They agree on its sign, and span 0.56 eV (17% of ωB97M-V's).", "of_which_eV": {"zero-point": -0.24, "spin–orbit": 0.0}}, {"dissociative attachment": "e⁻ + SiMe(NH2) → Si(NH2) + CH3⁻", "eV": {"ωB97M-V": 3.12, "PBE0-D3(BJ)": 3.09, "r²SCAN-D4": 2.98, "B2GP-PLYP-D3(BJ)": 3.07, "CCSD(T)": 3.04}, "agreement": "They agree on its sign, and span 0.14 eV (4% of ωB97M-V's).", "of_which_eV": {"zero-point": -0.24, "spin–orbit": 0.0}}, {"ion pair": "e⁻ + SiMe(NH2) → Si(NH2)⁺ + CH3⁻ + e⁻", "eV": {"ωB97M-V": 9.75, "PBE0-D3(BJ)": 10.05, "r²SCAN-D4": 10.01, "B2GP-PLYP-D3(BJ)": 9.86, "CCSD(T)": 9.86}, "agreement": "They agree on its sign, and span 0.30 eV (3% of ωB97M-V's).", "of_which_eV": {"zero-point": -0.25, "spin–orbit": 0.0}}]}, {"parts": [{"species": "SiMe", "name": "methylsilicon", "spins": {"SiMe": "doublet", "SiMe⁺": "singlet", "SiMe⁻": "triplet"}, "in_ωB97M-V_eV": {"adiabatic ionisation energy": 6.79, "adiabatic electron affinity": 0.7}}, {"species": "NH2", "name": "amino radical", "spins": {"NH2": "doublet", "NH2⁺": "triplet", "NH2⁻": "singlet"}, "in_ωB97M-V_eV": {"adiabatic ionisation energy": 11.11, "adiabatic electron affinity": 0.67}}], "thresholds": [{"bond dissociation energy at 0 K": "SiMe(NH2) → SiMe + NH2", "eV": {"ωB97M-V": 4.58, "PBE0-D3(BJ)": 4.39, "r²SCAN-D4": 4.32, "B2GP-PLYP-D3(BJ)": 4.47, "CCSD(T)": 4.5}, "agreement": "They agree on its sign, and span 0.26 eV (6% of ωB97M-V's).", "of_which_eV": {"zero-point": -0.25, "spin–orbit": 0.0}}, {"dissociative ionisation": "e⁻ + SiMe(NH2) → SiMe⁺ + NH2 + 2 e⁻", "eV": {"ωB97M-V": 11.37, "PBE0-D3(BJ)": 11.48, "r²SCAN-D4": 11.49, "B2GP-PLYP-D3(BJ)": 11.42, "CCSD(T)": 11.51}, "agreement": "They agree on its sign, and span 0.14 eV (1% of ωB97M-V's).", "of_which_eV": {"zero-point": -0.27, "spin–orbit": 0.0}, "dissociation_energy_of_SiMe(NH2)⁺_into_these_in_ωB97M-V_eV": 3.44}, {"dissociative ionisation": "e⁻ + SiMe(NH2) → SiMe + NH2⁺ + 2 e⁻", "eV": {"ωB97M-V": 15.69, "PBE0-D3(BJ)": 15.48, "r²SCAN-D4": 15.41, "B2GP-PLYP-D3(BJ)": 15.55, "CCSD(T)": 15.63}, "agreement": "They agree on its sign, and span 0.28 eV (2% of ωB97M-V's).", "of_which_eV": {"zero-point": -0.31, "spin–orbit": 0.0}, "dissociation_energy_of_SiMe(NH2)⁺_into_these_in_ωB97M-V_eV": 7.76}, {"dissociative attachment": "e⁻ + SiMe(NH2) → SiMe⁻ + NH2", "eV": {"ωB97M-V": 3.88, "PBE0-D3(BJ)": 3.49, "r²SCAN-D4": 3.32, "B2GP-PLYP-D3(BJ)": 3.72, "CCSD(T)": 3.67}, "agreement": "They agree on its sign, and span 0.56 eV (14% of ωB97M-V's).", "of_which_eV": {"zero-point": -0.25, "spin–orbit": 0.0}}, {"dissociative attachment": "e⁻ + SiMe(NH2) → SiMe + NH2⁻", "eV": {"ωB97M-V": 3.91, "PBE0-D3(BJ)": 3.85, "r²SCAN-D4": 3.79, "B2GP-PLYP-D3(BJ)": 3.82, "CCSD(T)": 3.78}, "agreement": "They agree on its sign, and span 0.13 eV (3% of ωB97M-V's).", "of_which_eV": {"zero-point": -0.26, "spin–orbit": 0.0}}, {"ion pair": "e⁻ + SiMe(NH2) → SiMe⁺ + NH2⁻ + e⁻", "eV": {"ωB97M-V": 10.7, "PBE0-D3(BJ)": 10.94, "r²SCAN-D4": 10.96, "B2GP-PLYP-D3(BJ)": 10.77, "CCSD(T)": 10.79}, "agreement": "They agree on its sign, and span 0.26 eV (2% of ωB97M-V's).", "of_which_eV": {"zero-point": -0.28, "spin–orbit": 0.0}}]}], "notes": ["In ωB97M-V the lowest dissociative ionisation here is e⁻ + SiMe(NH2) → Si(NH2)⁺ + CH3 + 2 e⁻, at 9.81 eV. It's the lowest in the other methods too.", "In ωB97M-V the lowest dissociative attachment here is e⁻ + SiMe(NH2) → Si(NH2) + CH3⁻, at 3.12 eV. Another is lower in PBE0-D3(BJ) and r²SCAN-D4."]}, "structures": [{"species": "SiMe(NH2)", "spin": "singlet", "spins_relaxed": ["singlet", "triplet"], "starts_relaxed": {"by the learned potential": 30, "by DFT": 6}, "in_ωB97X-D3(BJ)": {"parts": [{"part": "Si", "count": 1, "Hirshfeld_charge_e": 0.18}, {"part": "Me", "count": 1, "distances_Å": {"Si–C": 1.904}, "Hirshfeld_charge_e": -0.12}, {"part": "NH2", "count": 1, "distances_Å": {"Si–N": 1.711}, "Hirshfeld_charge_e": -0.06}], "angles_degrees": {"C–Si–N": [99]}, "zero_point_energy_eV": 1.708, "harmonic_wavenumbers_cm⁻¹": "55 291 500 553 651 705 728 843 897 1275 1447 1466 1599 3033 3108 3135 3584 3687", "atoms_Å": "Si 0.000 0.000 0.000; C -0.574 -0.557 -1.728; H -1.651 -0.733 -1.813; H -0.059 -1.499 -1.960; H -0.272 0.159 -2.497; N -1.239 -0.727 0.930; H -2.025 -1.247 0.567; H -1.245 -0.678 1.937"}}, {"species": "SiMe(NH2)⁺", "spin": "doublet", "⟨S²⟩_in_ωB97M-V": 0.75, "starts_relaxed": {"by the learned potential": 20, "by DFT": 6}, "in_ωB97X-D3(BJ)": {"parts": [{"part": "Si", "count": 1, "Hirshfeld_charge_e": 0.71, "Hirshfeld_spin": 0.76}, {"part": "Me", "count": 1, "distances_Å": {"Si–C": 1.848}, "Hirshfeld_charge_e": 0.15, "Hirshfeld_spin": 0.17}, {"part": "NH2", "count": 1, "distances_Å": {"Si–N": 1.649}, "Hirshfeld_charge_e": 0.14, "Hirshfeld_spin": 0.07}], "angles_degrees": {"C–Si–N": [120]}, "zero_point_energy_eV": 1.71, "harmonic_wavenumbers_cm⁻¹": "38 238 399 635 670 712 764 862 1025 1267 1405 1434 1579 3055 3152 3167 3545 3637", "atoms_Å": "Si 0.000 0.000 0.000; C -0.328 -0.241 -1.803; H -1.386 -0.488 -1.932; H 0.302 -1.059 -2.166; H -0.073 0.667 -2.355; N -1.132 -0.457 1.109; H -2.032 -0.860 0.869; H -1.003 -0.367 2.109"}}], "notes_on_the_results": {"doubts": ["The singlet of Si(NH2)⁻ lies too close to its triplet to be sure of its spin."]}, "run_times": ["search over shapes, conformers and spins, with the learned potential OrbMol-v2, 2 runs (4 to 8 atoms): 17 s each on 4 vCPUs (AMD EPYC).", "ωB97X-D3(BJ) relaxations of a neutral species, with its vibrations, and its single points in four functionals and with spin–orbit coupling, and its ions at that structure, its Hartree–Fock orbitals and its dipole in small fields, in PySCF, 5 runs (3 to 8 atoms): 35 to 172 s each on 4 vCPUs (AMD EPYC, Intel Xeon).", "CCSD(T) in a quadruple-zeta basis, in PySCF, 14 runs (3 to 8 atoms): 9 to 88 s each on 4 vCPUs (AMD EPYC, Intel Xeon).", "search over the ions' shapes, conformers and spins, with the learned potential OrbMol-v2, 5 runs (3 to 8 atoms): 16 to 26 s each on 4 vCPUs (AMD EPYC).", "ωB97X-D3(BJ) relaxations of a cation, with its vibrations, and its single points in four functionals and with spin–orbit coupling, in PySCF, 5 runs (3 to 8 atoms): 17 to 251 s each on 4 vCPUs (AMD EPYC).", "ωB97X-D3(BJ) relaxations of an anion, in PySCF (8 atoms): 321 s on 4 vCPUs (AMD EPYC).", "ωB97X-D3(BJ) relaxations of an anion, with its vibrations, and its single points in four functionals and with spin–orbit coupling, in PySCF, 4 runs (3 to 5 atoms): 26 to 136 s each on 4 vCPUs (AMD EPYC)."]}